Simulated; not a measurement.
{"formula": "Mg0.631Sn0.369O", "space_group": "Fm-3m", "property": "random alloy", "of": {"alloy": "Mg1-xSnxO", "x": 0.369}, "method": {"name": "r²SCAN on a special quasirandom cell of 130 atoms, at 0 K and without the entropy of mixing; the gap is HSE06's without spin–orbit coupling, self-consistent on one k-point, plus what a dense mesh adds in the end members, and with degenerate band edges averaged", "program": "The DFT code, and icet 4.0 for the arrangement", "known_error": "We have no test on such alloys, and in our tests on seven alloys with a gap and no moments, whose interaction parameters were between 0 and 0.25 eV, those lay 0.03 eV from measured or fitted values on average, usually above."}, "notes": ["The distances are means over each shared site's 6 nearest atoms in the structure that is given, and leave out any bond that the cell has formed since.", "The formation energy is relative to hcp Mg, grey Sn and O₂ molecules."], "caution": "Some of these results are doubtful; see the notes after them.", "structure": {"cell": {"a": 4.726}, "sites": [[{"Mg": 0.631, "Sn": 0.369}, "4a", 0, 0, 0], ["O", "4b", 0.5, 0.5, 0.5]], "relaxed_in": "r²SCAN", "starting_structure": "one between the relaxed MgO and SnO, both begun in the structure of MgO, which is a measured one from the Crystallography Open Database"}, "values": {"band_gap_eV": null, "end_members_gaps_in_this_structure_eV": {"MgO": 6.54}, "mixing_energy_meV_per_atom": 15.0, "interaction_parameter_eV_per_shared_site": 0.128, "formation_energy_eV_per_atom": -2.133, "density_g_per_cm3": 4.74, "volume_Å3_per_atom": 13.16, "volume_above_vegards_law_percent": 13.8, "mean_lengths_of_the_given_structures_bonds_Å": {"Mg–O": 2.33, "Sn–O": 2.76}}, "ground_state": {"method": "r²SCAN", "program": "dft", "energy_above_hull_meV_per_atom": 266}, "notes_on_the_results": {"notes": ["The cell didn't keep the structure that is given, since its atoms moved up to 1.9 Å from their sites and it was strained by 4%, so its values are those of a distorted form.", "Its gap in HSE06 has no value. A band edge is unlike the end members', and varies so much between k-points that the gap can only be estimated. By HSE06's levels, and the semilocal ones at further k-points, it's about 0.8 eV or less.", "SnO has no gap without exact exchange, and in HSE06 its bands may come closer than the 0.13 eV at the points that were read, or be inverted.", "By a learned potential, SnO would distort in this structure and gain 472 meV per atom. Its energy and volume leave that out, while the alloy's cell was free to distort, so the mixing energy may be too low, and the departure from Vegard's law may be the distortion's.", "Among measured and predicted phases the hull is of Mg2SnO4 (P4_122), MgO (Fm-3m) and Sn, and lies 251 meV per atom below the end members in this structure, from which the mixing energy is taken.", "The structure is the supercell's average, in MgO's symmetry, and the atoms lie up to 1.90 Å from its sites. A learned potential took the relaxation's first steps, and DFT finished it."]}, "run_times": {"this_property": ["r²SCAN single point, 6 runs (2 atoms): from 5 s (8×8×8 k-mesh, spin-polarised) to 7 s (520 k-points) on 4 vCPUs, summing to 35 s.", "r²SCAN relaxation, 5 runs (2 atoms): from 5 s (8×8×8 k-mesh, 4 steps) to 7 s (11×11×11 k-mesh, 5 steps) on 4 vCPUs, summing to 30 s.", "r²SCAN relaxation (130 atoms, 2×2×2 k-mesh, 13 steps): 4.5 min on 16 vCPUs (AMD EPYC).", "r²SCAN single point with band energies, 10 runs (2 atoms): from 3 s (8×8×8 k-mesh, bands at 2 k-points) to 13 s (65 k-points, bands at 3 k-points) on 4 vCPUs, summing to 60 s.", "r²SCAN single point with band energies (130 atoms, 1 k-point, bands at 24 k-points): 2.7 min on 16 vCPUs (Intel Xeon).", "The learned potential PET-MAD, first guess at the structure, which DFT may not use (2 atoms): 18 s on 4 vCPUs (AMD EPYC).", "The learned potential PET-MAD, relaxations of the shaken end members, with the choice of their supercell (130 atoms): 4.5 min on 4 vCPUs (AMD EPYC).", "HSE06 single point with band energies, 4 runs (2 atoms, bands at 3 k-points): from 2 s (7×7×7 k-mesh) to 33 s (65 k-points) on 16 vCPUs (Intel Xeon), summing to 57 s.", "icet and the learned potential PET-MAD, search for a special quasirandom structure, and its relaxation to start DFT from (130 atoms): 3.6 min on 4 vCPUs (AMD EPYC).", "r²SCAN+SOC single point with band energies, 2 runs (2 atoms, 65 k-points, bands at 3 k-points): 15 to 22 s each on 4 vCPUs (Intel Xeon).", "r²SCAN+SOC single point with band energies (130 atoms, 1 k-point, bands at 2 k-points): 4.9 min on 16 vCPUs (Intel Xeon).", "HSE06 single point with unfolded bands, 2 runs (130 atoms, 1 k-point, bands at 1 k-point): 17 to 20 min each on 16 vCPUs.", "Together these used 14 vCPU-hours.", "Its runs, timed or not, include those on its pure end members."]}}